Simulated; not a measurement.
{"step": "cyclo[CH(SiH)CHCHCHCH]* → (Cp)* + SiH*", "abbreviations": {"Cp": "cyclopentadienyl, C5H5"}, "face": "C49-TiSi₂(021)", "about": "Part of a network of reactions for the thermal atomic layer deposition of TiSi2 on itself. The slab was cut from the crystal at rev-vdW-DF2's lattice (a = 3.537, b = 13.585, c = 3.572 Å), and is 8.6 Å thick, with its lowest 56% of atoms held and Si outermost. In rev-vdW-DF2 it had the lowest surface energy, by only 0.1%, of 34 endings of 9 low-index faces that aren't polar, each in its smallest cell, at chemical potentials midway between those of the film's equilibria with its two neighbouring solids. In rev-vdW-DF2's tests of this slab with Cl, CO and an adatom, a finer k-mesh than the energies' moved an energy of adsorption by up to 0.010 eV (0.7%), a wider cell (where the site was the same) by 0.01 eV (0.8%), and more held layers by 0.04 eV (3.3%), where the percentages are of those energies' mean size. By rev-vdW-DF2's static energies this ending would take up more Si even at the film's Si-poor limit, so a lone fragment here binds to a face that would probably be partly covered. The solid TiSi2 of a cycle's reactions is the usual form, against which this one's static energy is -0.015 eV an atom in rev-vdW-DF2. The film is taken to be this form of the crystal, though it may grow in another, or be amorphous.", "method": "Plane-wave PAW DFT in our DFT code. rev-vdW-DF2 made the structures and vibrations, from starts that learned potentials proposed, and r²SCAN+rVV10, optB88-vdW and RPBE are single points on those structures. optB88-vdW is close kin to rev-vdW-DF2, so their agreement shows little, and RPBE has no dispersion, so it binds large fragments too weakly. A star marks what is adsorbed. Each fragment is alone in its cell on a clean face, where a film that grows is crowded and rough. Energies are electronic, with no zero-point energy unless they say so. The slab is Ti30Si60, with its lowest 50 atoms held, in a cell of 1.36 nm² by 25 Å, with a dipole correction. Its k-mesh is 2×2 shifted for structures and 3×3 for energies, which are extrapolated from a Gaussian smearing of 0.2 eV. Each energy had a search for lower electronic states. rev-vdW-DF2's also tested for a magnet, and the other methods have spin only where it found one. Wavenumbers are with the slab held still, so by the reduced mass the stretch of a bond to one of its atoms is too low, by up to about half where that atom is much the lighter. Reactants and products are each at their lowest found, and apart, from runs that aren't among those timed here. Atoms count as bonded within 1.22 times the sum of their covalent radii plus 0.1 Å, and hollows of different stacking aren't told apart.", "search": "The learned potential PET-MAD began 18 scans and 40 guesses with the bonds half made, and refined the lowest, which it also tried at 24 other places. Another learned potential climbed from 32 copies of the lowest tops. DFT tried 3 of the lowest paths, and a lower one may exist. Moves between sites and conformers are taken to be faster than the step. One calculator jumped between all these structures, which is the likely cause of any warning on its trajectory's energy.", "known_errors": ["Against 15 barriers of small molecules on Ru, Rh, Ir and NiAl, derived from measurements (three are those of functionals that match molecular beams, one of them RPBE), the mean absolute error was 0.41 eV (46% of the mean size) in rev-vdW-DF2, 0.50 (55%) in r²SCAN+rVV10, 0.35 (39%) in optB88-vdW and 0.16 (18%) in RPBE. On average rev-vdW-DF2 put the 7 from the gas 0.56 eV (77%) too low, the 5 splittings on the surface 0.29 eV (31%) too low and the 3 recombinations 0.28 eV (22%) too high. In rev-vdW-DF2, 29 differences between them of over 0.2 eV (0.87 on average) were 58% off, and 86% had the right sign. So rev-vdW-DF2 missed our pass mark (0.2 eV and 25%, with differences under 50% off and 85% right in sign). RPBE met it. Trends between faces are barely tested. No measured case had a halogen, a precursor or a large ligand, or was on Mo or a silicide.", "A random 162 steps were searched again on PET-MAD alone, about three times as hard and from another seed. In rev-vdW-DF2 its top was over 0.1 eV lower (about 14% of a typical barrier) in 24, and that much higher in 11. Only 10 of the lower ones were converged saddles that lead to the products, and those were at most 0.5 eV lower.", "As a test of the program alone, VASP made r²SCAN+rVV10 single points on the same structures for 1099 steps of smaller fragments without spin. Its barriers differed from our DFT code's by a mean 0.004 eV (0.6% of their mean size), and by at most 0.03."], "outcome": "The top is a saddle that was converged on DFT's forces, with a negative curvature along its mode. DFT relaxations from its two sides gave the structures before and after it. Those could stop at 0.05 eV/Å, so either may be a shelf and no true minimum.", "top_above_the_reactants_eV": {"rev-vdW-DF2": 0.58, "r²SCAN+rVV10": 0.68, "optB88-vdW": 0.58, "RPBE": 0.5, "range": "0.18 eV, 31% of their mean size (0.10 eV without RPBE)"}, "reaction_energy_eV": {"rev-vdW-DF2": 0.02, "r²SCAN+rVV10": 0.12, "optB88-vdW": 0.05, "RPBE": 0.01, "range": "0.11 eV, of values near zero (0.10 eV without RPBE)", "signs": "too near zero to tell"}, "rates": {"about": "By transition-state theory, at kT/h over the highest in free energy of the top and the two sides, with no tunnelling, diffusion or count of equivalent paths. Where two fragments meet, a constant is per site, and is to be multiplied by both coverages. The adsorbate's atoms vibrate harmonically on a rigid slab, with imaginary modes and those under 50 cm⁻¹ raised to that, which understates the entropy of what is loosely bound.", "°C": [200, 300, 400], "forward": {"rev-vdW-DF2_zero_point_change_to_the_top_eV": -0.04, "rev-vdW-DF2_prefactor_over_the_top_at_300_°C_per_s": "9.2e+13", "log10_rate_constant_per_s": {"rev-vdW-DF2": [8.1, 9.2, 10.0], "r²SCAN+rVV10": [7.0, 8.3, 9.2], "optB88-vdW": [8.1, 9.2, 10.0], "RPBE": [9.0, 9.9, 10.6], "range": [2.0, 1.6, 1.4], "range_without_RPBE": [1.1, 0.9, 0.8]}}, "backward": {"rev-vdW-DF2_zero_point_change_to_the_top_eV": -0.02, "rev-vdW-DF2_prefactor_over_the_top_at_300_°C_per_s": "5.8e+12", "log10_rate_constant_per_s": {"rev-vdW-DF2": [7.0, 8.1, 8.8], "r²SCAN+rVV10": [7.0, 8.0, 8.7], "optB88-vdW": [7.4, 8.3, 9.0], "RPBE": [7.7, 8.6, 9.2], "range": [0.7, 0.6, 0.5], "range_without_RPBE": [0.4, 0.3, 0.3]}}}, "in_rev-vdW-DF2": {"apart": {"cyclo[CH(SiH)CHCHCHCH]*": "Si to 2 Si and 1 Ti; C to 1 Si (×2)", "(Cp)*": "C to 1 Si", "SiH*": "Si to 4 Si and 2 Ti"}, "along_the_path": {"before": {"eV_against_the_top_on_the_structures_mesh": -0.02, "parting_Si1–C3_Å": 2.04, "bonded": "Si to 2 Si and 1 Ti; C to 1 Si"}, "top": {"eV_against_the_top_on_the_structures_mesh": 0.0, "parting_Si1–C3_Å": 2.25, "bonded": "Si to 2 Si and 1 Ti; C to 1 Si"}, "after": {"eV_against_the_top_on_the_structures_mesh": -0.25, "parting_Si1–C3_Å": 3.33, "bonded": "Si to 2 Si and 2 Ti; C to 1 Si"}}, "at_the_top": {"bonds_to_the_slab_Å": {"Si1–Si(s)": [2.31, 2.6], "Si1–Ti(s)": [2.54], "C5–Si(s)": [2.05]}, "own_bonds_Å": {"Si1–H2": 1.5, "Si1–C3": 2.25, "C3–C5": 1.49, "C5–C7": 1.47, "C7–C9": 1.38, "C3–C11": 1.41, "C9–C11": 1.42}, "bader_charge_e": -0.4, "bader_charges_e": {"Si1": 0.79, "C3": -0.26, "C5": -0.47, "C7": -0.06, "C9": -0.02, "C11": -0.04}, "work_function_eV": {"clean": 4.95, "with_it": 4.19}, "d_band_centre_of_the_bonded_atoms_when_clean_eV": 1.01, "largest_move_of_a_slab_atom_Å": 0.2, "wavenumbers_cm-1": "90i 34 82 107 112 208 245 262 324 503 540 608 681 741 777 787 818 845 893 909 962 979 1049 1063 1091 1198 1256 1351 1388 1461 2084 2891 3070 3085 3113 3135", "structure_Å": "Si1 0.00 0.00 1.08; H2 -0.84 0.31 2.28; C3 1.92 0.20 2.24; H4 1.67 1.24 2.43; C5 3.17 -0.17 1.49; H6 3.94 0.62 1.44; C7 3.56 -1.47 2.05; H8 4.46 -2.00 1.76; C9 2.61 -1.90 2.95; H10 2.60 -2.86 3.46; C11 1.65 -0.87 3.12; H12 0.81 -0.90 3.81; Ti(s) 0.22 -0.97 -1.26; Si(s) 0.10 1.83 -0.33; Si(s) -2.14 -1.05 0.04; Si(s) 2.71 -0.76 -0.42"}}, "run_times": ["a search for a fragment's poses with the learned potential PET-MAD (102 atoms): 682 s on 16 vCPUs (AMD EPYC).", "a search for a step's saddles with the learned potential PET-MAD (102 atoms): 907 s on 16 vCPUs (Intel Xeon).", "rev-vdW-DF2 search for a saddle and its ends in our DFT code, with the learned potential PET-MAD choosing the steps, 2 runs (102 atoms): 406 to 1,347 s each on 16 vCPUs (AMD EPYC, Intel Xeon).", "rev-vdW-DF2 relaxation of a slab in our DFT code (90 atoms): 52 s on 16 vCPUs (Intel Xeon).", "rev-vdW-DF2 single point on a slab in our DFT code, with a search for lower electronic states, 3 runs (90 to 102 atoms): 31 to 283 s each on 16 vCPUs (AMD EPYC, Intel Xeon).", "r²SCAN+rVV10 single point on a slab in our DFT code, with a search for lower electronic states, 2 runs (90 to 102 atoms): 119 to 194 s each on 16 vCPUs (AMD EPYC).", "optB88-vdW single point on a slab in our DFT code, with a search for lower electronic states, 2 runs (90 to 102 atoms): 33 to 43 s each on 16 vCPUs (AMD EPYC).", "RPBE single point on a slab in our DFT code, with a search for lower electronic states, 2 runs (90 to 102 atoms): 40 to 44 s each on 16 vCPUs (AMD EPYC).", "searches for saddles and their ends with a learned potential, and not DFT (102 atoms): 20 s on one shared H100.", "rev-vdW-DF2 force constants of an adsorbate by finite differences in our DFT code, 2 runs (102 atoms): 796 to 857 s each on 16 vCPUs (Intel Xeon)."]}